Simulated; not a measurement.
{"material": "amorphous SiO₂/largely crystalline HfO₂ with an oxide layer of 75% La and 25% Ba", "family": "dipole layers between amorphous silica and largely crystalline hafnia", "design": {"dopant": "La", "codopant": "Ba", "share": 25}, "added_cations_1e14_per_cm2": {"Ba": 1.81, "La": 5.44}, "method": "Learned potentials made this structure. NEP89 quenched the two films, and PET-MAD relaxed them, and then, with every mass set to 25 u, melted the middle of the stack at 5000 K, held it at 3200 K for 4.5 ps, cooled it to 1400 K in 9 ps and then to 100 K, and relaxed it. r²SCAN at 500 eV (PAW, Γ point, dipole correction) then relaxed it for up to 12 steps, towards 0.12 eV/Å. Atoms tagged 0 stayed where the potentials put them, and those tagged 2 moved as one body. The undoped stacks' and crystalline oxides' values were calculated beforehand in the DFT code, with the same PAW files. A threshold shift is the vacuum step of a blank, which is the same stack with a layer of HfO₂, less this stack's.", "check_against_measurements": "This method missed its check: for six elements, differences between mean shifts were 0.32 V off, where 0.25 was allowed and predicting no change gives 0.44. That supports a large change's direction, and not its size. The other quantities are unchecked. No measured shift was compared for Ba.", "limits": "There is no silicon channel, gate metal or fixed charge, and the layer was put at the interface by hand. The potentials have no explicit long-range electrostatics. PET-MAD's energies favour large dipoles more than r²SCAN's do, so it probably exaggerates differences between layers. The slab's free faces can set its gap. The melt's height is fixed by an assumed volume for each oxide, which the added thickness mostly repeats.", "note": "This is one small glass. Its step scatters from glass to glass by 0.6 to 1.2 V, depending on the layer, so only the mean of many is a prediction. A state's shares are as the DFT code divides it among the atoms, and another division would give other shares.", "zero_of_the_shifts": "The blank only adds HfO₂ to HfO₂, which should shift nothing, yet its vacuum step lies 0.26 ± 0.05 V from that of the stack with no layer, for an unknown cause. So the zero of these shifts is unsure by about that much, and those from the blank were mostly more negative than the measured ones.", "threshold_shift_of_all_cells_V": {"mean": -0.888, "standard_error": 0.074, "cells": 128, "mean_from_the_stack_with_no_layer": -0.624}, "r2SCAN": {"vacuum_step_hafnia_less_silica_eV": -0.771, "slab_gap_eV": 4.458, "highest_filled_state_shares": {"O": 0.92, "Si": 0.0, "Hf": 0.03, "La": 0.04, "Ba": 0.0}, "lowest_empty_state_shares": {"O": 0.42, "Si": 0.01, "Hf": 0.52, "La": 0.04, "Ba": 0.01}, "threshold_shift_V": -1.07, "largest_force_left_eV_per_angstrom": 0.223, "dopants": {"Ba": {"effective_coordination_number": 4.81, "oxygen_bond_angstrom": 2.689, "share_of_its_oxygens_on_Si": 0.27, "share_of_its_oxygens_on_Hf": 0.64}, "La": {"effective_coordination_number": 4.91, "oxygen_bond_angstrom": 2.372, "share_of_its_oxygens_on_Si": 0.5, "share_of_its_oxygens_on_Hf": 0.46}}, "Si_O_Si_bridges": 42, "oxygens_on_one_Si": 12, "O_O_bonds": 0}, "structure_from_the_learned_potentials": {"cell_angstrom": [10.5, 10.5, 30.0], "elements": "O Si O Si O O Si Si O Si O Si O O O O Si O O O O Si Si O O O Si O O O O O Si O O O O Si O O O O Si O O Si Si Si O O O Si O O Si O O O O O O Si Si O O O O O Si Si Si Si O Hf O O Hf O O O Hf Hf O O O Hf O Hf O Hf O O Hf O O O O Hf O O O O O Hf Hf O O Hf Hf O O Hf Hf O Hf O O Hf O O O O O O O O Hf O Hf O Hf O O O O O O Hf O O O Hf Hf Hf O O O La La Ba Ba La O O O La O O La O O O La", "tags": "0011100001111100010101111001100101010111011010111111001101100000000000111122222221121211112122221211111121212222222221211112222111221212111121111111111111111111111", "positions_angstrom": [[10.264, 2.8, 5.574], [2.263, 7.018, 7.118], [4.698, 2.299, 17.381], [6.255, 0.581, 12.386], [6.774, 5.743, 15.08], [3.798, 2.827, 8.363], [10.419, 5.594, 7.614], [8.931, 3.667, 6.083], [3.517, 6.931, 6.115], [3.747, 1.026, 17.193], [4.005, 0.911, 10.053], [3.568, 2.486, 9.922], [8.246, 4.1, 11.53], [4.085, 8.806, 9.95], [2.628, 7.058, 8.699], [5.298, 7.05, 7.939], [6.586, 6.3, 8.531], [6.535, 10.452, 13.791], [7.691, 7.498, 8.596], [8.926, 6.552, 10.774], [1.378, 5.684, 6.935], [0.066, 0.458, 12.687], [6.022, 5.638, 13.683], [9.157, 2.314, 9.986], [0.472, 0.302, 11.094], [4.754, 1.205, 6.422], [3.985, 2.627, 6.759], [5.975, 10.068, 11.139], [1.331, 1.155, 13.429], [5.816, 10.239, 8.392], [1.142, 0.468, 6.204], [7.108, 6.245, 12.574], [9.658, 3.0, 8.644], [2.098, 2.806, 10.422], [2.437, 2.69, 6.21], [3.477, 8.806, 13.259], [10.167, 6.987, 8.39], [7.664, 5.576, 11.216], [4.587, 3.364, 10.896], [4.924, 1.548, 12.706], [7.506, 3.908, 5.296], [1.471, 8.405, 10.646], [4.988, 10.143, 9.861], [3.308, 9.922, 7.514], [9.616, 1.919, 12.548], [5.055, 7.336, 6.352], [0.506, 9.582, 10.071], [9.065, 7.521, 9.438], [6.562, 5.656, 10.027], [7.209, 1.692, 11.696], [9.496, 8.97, 9.958], [3.301, 7.22, 13.038], [1.452, 8.335, 6.61], [1.031, 9.946, 8.611], [2.89, 7.752, 10.154], [3.29, 3.359, 13.333], [5.306, 8.948, 6.128], [3.232, 6.785, 11.42], [5.822, 4.082, 13.178], [5.923, 6.235, 5.486], [10.247, 4.506, 8.796], [1.723, 9.815, 7.189], [6.281, 4.722, 6.058], [6.855, 5.044, 7.547], [4.933, 3.802, 6.13], [8.547, 2.899, 7.465], [9.44, 5.187, 6.392], [0.447, 2.175, 8.059], [0.943, 2.064, 6.489], [4.836, 10.209, 7.087], [4.648, 3.178, 12.513], [8.535, 2.505, 11.458], [7.604, 7.756, 20.679], [2.343, 6.767, 20.567], [0.649, 6.378, 24.64], [0.644, 8.82, 24.702], [9.398, 2.432, 24.279], [2.394, 6.428, 22.682], [4.144, 6.377, 24.639], [2.395, 1.18, 22.698], [2.394, 7.674, 24.271], [7.89, 4.13, 19.248], [0.651, 5.374, 21.002], [9.395, 9.152, 22.889], [5.919, 10.439, 19.063], [5.897, 2.432, 24.279], [7.319, 2.345, 19.95], [5.876, 1.193, 20.629], [0.603, 3.477, 17.266], [0.48, 9.419, 19.193], [5.892, 6.432, 22.681], [10.242, 4.811, 13.48], [0.648, 5.015, 23.163], [2.395, 3.898, 22.882], [7.646, 8.82, 24.704], [0.646, 3.577, 24.698], [6.14, 5.222, 18.99], [9.395, 7.676, 24.272], [4.13, 5.308, 20.951], [7.683, 0.021, 21.081], [9.662, 3.152, 19.96], [4.335, 2.392, 20.437], [0.713, 9.698, 17.198], [9.342, 1.275, 20.503], [4.146, 10.267, 23.18], [7.963, 4.083, 17.27], [9.398, 6.428, 22.685], [0.577, 1.239, 17.025], [7.647, 10.268, 23.182], [5.897, 3.903, 22.884], [7.647, 1.135, 24.657], [2.396, 2.43, 24.28], [0.646, 10.267, 23.18], [9.399, 3.898, 22.88], [7.649, 5.014, 23.161], [0.649, 1.133, 24.656], [4.144, 8.818, 24.7], [0.635, 4.29, 19.108], [4.147, 1.132, 24.655], [7.705, 5.248, 21.041], [0.655, 7.919, 20.775], [4.078, 10.418, 21.032], [2.066, 3.188, 19.936], [5.897, 9.156, 22.892], [7.649, 3.577, 24.694], [5.896, 1.184, 22.698], [5.895, 7.674, 24.271], [9.452, 8.116, 18.964], [7.584, 9.168, 19.172], [10.054, 9.577, 13.279], [4.145, 5.014, 23.163], [2.395, 9.153, 22.889], [9.055, 0.119, 18.916], [9.396, 1.179, 22.699], [0.619, 0.107, 21.072], [7.644, 6.38, 24.635], [0.778, 1.147, 19.05], [2.461, 1.351, 20.461], [9.424, 5.559, 18.942], [5.744, 7.86, 18.913], [4.145, 3.575, 24.696], [5.868, 6.547, 20.555], [4.249, 9.158, 19.372], [9.445, 6.774, 20.601], [7.538, 8.871, 17.203], [1.929, 6.788, 13.809], [4.598, 6.406, 13.638], [10.116, 7.09, 13.439], [4.094, 4.048, 18.845], [7.064, 0.618, 16.187], [1.616, 7.293, 16.556], [1.264, 3.461, 12.39], [4.132, 7.794, 20.842], [2.172, 5.693, 18.78], [3.228, 0.472, 18.671], [7.767, 6.661, 16.925], [2.426, 1.43, 16.268], [9.768, 6.523, 15.685], [3.411, 0.318, 14.163], [2.38, 8.399, 19.0], [9.542, 1.638, 15.908], [4.396, 10.313, 16.349], [9.457, 3.932, 15.516]]}, "structure_after_r2SCAN": {"cell_angstrom": [10.5, 10.5, 30.0], "elements": "O Si O Si O O Si Si O Si O Si O O O O Si O O O O Si Si O O O Si O O O O O Si O O O O Si O O O O Si O O Si Si Si O O O Si O O Si O O O O O O Si Si O O O O O Si Si Si Si O Hf O O Hf O O O Hf Hf O O O Hf O Hf O Hf O O Hf O O O O Hf O O O O O Hf Hf O O Hf Hf O O Hf Hf O Hf O O Hf O O O O O O O O Hf O Hf O Hf O O O O O O Hf O O O Hf Hf Hf O O O La La Ba Ba La O O O La O O La O O O La", "tags": "0011100001111100010101111001100101010111011010111111001101100000000000111122222221121211112122221211111121212222222221211112222111221212111121111111111111111111111", "positions_angstrom": [[10.264, 2.8, 5.574], [2.263, 7.018, 7.118], [5.105, 2.788, 17.105], [6.492, 0.506, 12.271], [6.532, 5.861, 15.119], [3.798, 2.827, 8.363], [10.419, 5.594, 7.614], [8.931, 3.667, 6.083], [3.517, 6.931, 6.115], [4.165, 1.505, 16.96], [4.01, 0.882, 10.07], [3.62, 2.462, 9.923], [8.213, 4.138, 11.542], [4.075, 8.801, 9.933], [2.628, 7.058, 8.699], [5.298, 7.05, 7.939], [6.586, 6.3, 8.531], [7.167, 10.365, 13.507], [7.691, 7.498, 8.596], [8.895, 6.579, 10.777], [1.378, 5.684, 6.935], [0.05, 0.576, 12.664], [5.932, 5.663, 13.669], [9.242, 2.363, 10.012], [0.4, 0.361, 11.062], [4.754, 1.205, 6.422], [3.985, 2.627, 6.759], [6.034, 10.003, 11.08], [1.348, 1.248, 13.345], [5.816, 10.239, 8.392], [1.142, 0.468, 6.204], [7.045, 6.266, 12.582], [9.658, 3.0, 8.644], [2.152, 2.834, 10.384], [2.437, 2.69, 6.21], [3.693, 8.928, 13.128], [10.167, 6.987, 8.39], [7.629, 5.609, 11.233], [4.678, 3.258, 10.923], [5.217, 1.461, 12.822], [7.506, 3.908, 5.296], [1.448, 8.455, 10.655], [4.998, 10.12, 9.856], [3.308, 9.922, 7.514], [9.582, 1.999, 12.559], [5.055, 7.336, 6.352], [0.48, 9.623, 10.066], [9.06, 7.528, 9.431], [6.544, 5.668, 10.028], [7.231, 1.692, 11.436], [9.482, 8.978, 9.957], [3.315, 7.373, 13.01], [1.452, 8.335, 6.61], [1.031, 9.946, 8.611], [2.862, 7.777, 10.147], [3.389, 3.082, 13.312], [5.306, 8.948, 6.128], [3.156, 6.82, 11.423], [5.832, 4.084, 13.2], [5.923, 6.235, 5.486], [10.247, 4.506, 8.796], [1.723, 9.815, 7.189], [6.281, 4.722, 6.058], [6.855, 5.044, 7.547], [4.933, 3.802, 6.13], [8.547, 2.899, 7.465], [9.44, 5.187, 6.392], [0.447, 2.175, 8.059], [0.943, 2.064, 6.489], [4.836, 10.209, 7.087], [4.782, 3.046, 12.534], [8.538, 2.558, 11.433], [8.247, 8.27, 20.36], [3.019, 7.246, 20.347], [1.307, 6.912, 24.428], [1.302, 9.354, 24.49], [10.056, 2.966, 24.067], [3.053, 6.961, 22.47], [4.802, 6.911, 24.427], [3.054, 1.714, 22.486], [3.053, 8.207, 24.059], [8.542, 4.653, 19.114], [1.306, 5.88, 20.798], [10.053, 9.686, 22.677], [6.586, 10.912, 18.815], [6.556, 2.966, 24.068], [7.974, 2.86, 19.761], [6.551, 1.66, 20.397], [1.004, 3.919, 17.123], [1.25, 9.927, 19.069], [6.55, 6.965, 22.469], [10.432, 5.024, 13.254], [1.306, 5.549, 22.952], [3.054, 4.432, 22.67], [8.305, 9.354, 24.492], [1.304, 4.111, 24.486], [6.765, 5.751, 18.814], [10.054, 8.21, 24.06], [4.76, 5.842, 20.731], [8.363, 0.526, 20.857], [10.299, 3.683, 19.854], [5.024, 2.883, 20.163], [1.3, 10.19, 17.044], [10.004, 1.782, 20.291], [4.804, 10.8, 22.968], [8.389, 4.622, 17.144], [10.057, 6.962, 22.473], [0.922, 1.695, 16.942], [8.305, 10.802, 22.97], [6.556, 4.436, 22.673], [8.305, 1.669, 24.445], [3.054, 2.964, 24.068], [1.304, 10.801, 22.968], [10.058, 4.432, 22.668], [8.307, 5.548, 22.949], [1.307, 1.667, 24.444], [4.802, 9.352, 24.488], [1.27, 4.763, 18.941], [4.805, 1.666, 24.443], [8.348, 5.788, 20.84], [1.347, 8.414, 20.626], [4.75, 10.932, 20.812], [2.749, 3.707, 19.729], [6.555, 9.69, 22.68], [8.308, 4.111, 24.482], [6.555, 1.718, 22.486], [6.553, 8.208, 24.059], [10.203, 8.684, 18.804], [8.303, 9.683, 18.855], [10.084, 9.716, 13.312], [4.804, 5.548, 22.951], [3.053, 9.687, 22.677], [9.698, 0.71, 18.621], [10.055, 1.713, 22.487], [1.276, 0.592, 20.891], [8.302, 6.914, 24.423], [1.403, 1.687, 18.925], [3.148, 1.886, 20.273], [10.093, 6.073, 18.735], [6.324, 8.317, 18.609], [4.803, 4.109, 24.484], [6.498, 7.091, 20.342], [4.886, 9.657, 19.127], [10.116, 7.304, 20.389], [8.2, 9.255, 16.955], [1.944, 7.136, 13.848], [4.496, 6.378, 13.552], [10.162, 7.33, 13.205], [4.732, 4.548, 18.585], [7.49, 0.875, 15.773], [1.44, 7.66, 16.506], [1.36, 3.508, 12.338], [4.801, 8.334, 20.632], [2.775, 6.161, 18.548], [3.806, 0.934, 18.488], [7.695, 7.004, 16.7], [2.772, 1.86, 16.145], [9.702, 6.815, 15.402], [3.413, 0.454, 14.108], [3.029, 8.851, 18.798], [9.893, 2.038, 15.782], [4.791, 10.776, 16.113], [9.817, 4.333, 15.432]]}, "run_times": ["melt and quench of 2 cells with the learned potential PET-MAD, 64 runs (163 atoms): 2,052 to 6,384 s each on 4 vCPUs (AMD EPYC, Intel Xeon).", "r²SCAN relaxation, 128 runs (163 atoms): 150 to 1,364 s each on 16 vCPUs (AMD EPYC, Intel Xeon).", "HSE06 single point, 4 runs (163 atoms): 572 to 714 s each on 16 vCPUs (AMD EPYC)."]}